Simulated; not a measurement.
{"formula": "Cs2TiTe3", "space_group": "Cmcm", "property": "band gap", "method": {"name": "HSE06, without phonons or spin–orbit coupling, but for the values that name the coupling", "program": "dft", "known_error": "In our tests on 150 semiconductors to which it gave 1 to 4 eV, HSE06 missed the measured gap by 0.3 eV on average, and was up to about 1 eV too narrow in ionic ones."}, "notes": ["The change that spin–orbit coupling makes to the gap is from HSE06 made self-consistent with it.", "Coordinates of k are in the reciprocal axes of the conventional cell."], "values": {"band_gap_eV": 1.16, "gap_type": "direct", "valence_top_at": "zone-boundary point k = (1, 0, 0)", "conduction_bottom_at": "zone-boundary point k = (1, 0, 0)", "least_direct_gap_eV": 1.16, "band_gap_with_spin_orbit_eV": 1.11, "least_direct_gap_with_spin_orbit_eV": 1.11}, "structure": {"cell": {"a": 13.427, "b": 10.114, "c": 7.357}, "sites": [["Cs", "8g", 0.1499, 0.1688, 0.25], ["Ti", "4c", 0, 0.5809, 0.25], ["Te", "4c", 0, 0.8362, 0.25], ["Te", "8e", 0.3615, 0, 0]], "relaxed_in": "r²SCAN+rVV10", "starting_structure": "a calculated one, made by putting other elements into a structure from the Materials Project or the Crystallography Open Database and relaxing it with the learned potential PET-OMat"}, "ground_state": {"method": "r²SCAN+rVV10", "program": "dft", "energy_above_hull_meV_per_atom": 0, "band_gap_eV": 0.67, "band_gap_with_spin_orbit_eV": 0.62, "magnetic_order": "none"}, "run_times": {"this_property": ["HSE06 single point with band energies (12 atoms, 36 k-points, bands at 2 k-points): 35 s on 32 vCPUs (Intel Xeon).", "HSE06 single point (12 atoms, 36 k-points): 28 s on 32 vCPUs (Intel Xeon).", "HSE06 single point (12 atoms, 8 k-points): 13 s on 16 vCPUs (Intel Xeon).", "HSE06+SOC single point (12 atoms, 8 k-points): 3.0 min on 16 vCPUs (Intel Xeon).", "Together these used 85 vCPU-minutes."]}}